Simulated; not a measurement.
{"formula": "LiPd2Ge", "space_group": "Fm-3m", "property": "sound speeds, the Debye temperature, and rough estimates of the thermal conductivity", "method": {"name": "Christoffel's equation for sound, starting from the crystal as relaxed in RPBE", "program": "dft", "run_in": "RPBE", "by_quantity": ["Debye temperature, longitudinal speed of sound, transverse speed of sound: RPBE, from the elastic constants"], "in_general": "The elastic constants, from strained cells in the ground state's own method, give the speeds and the Debye temperature. Cahill's model gives the conductivity of a glass, and Slack's formula a rough one for the crystal, with no scattering calculated and the anharmonicity guessed from Poisson's ratio. In our test on 51 measured crystals, with r²SCAN's elastic constants, Slack's was typically off by a factor of 2.6, either way. The ground state's own program gives the stresses. Our own scripts fit the elastic constants to them, and apply the published formulas."}, "structure": {"cell": {"a": 6.138}, "sites": [["Li", "4a", 0, 0, 0], ["Pd", "8c", 0.25, 0.25, 0.25], ["Ge", "4b", 0.5, 0.5, 0.5]], "relaxed_in": "RPBE", "starting_structure": "a calculated one from the Materials Project"}, "values": {"longitudinal_sound_speed_of_a_polycrystal_in_km/s": 4.21, "shear_sound_speed_of_a_polycrystal_in_km/s": 1.87, "Debye_mean_of_the_sound_speeds_in_km/s": 2.0, "highest_sound_speed_in_any_direction_in_km/s": 4.75, "lowest_sound_speed_in_any_direction_in_km/s": 1.05, "acoustic_impedance_of_a_polycrystal_in_MRayl": 35.3, "Debye_temperature_from_the_elastic_constants_in_K": 245, "least_lattice_thermal_conductivity_at_300_K_by_Cahill's_model_in_W/(m_K)": 0.69, "lattice_thermal_conductivity_at_300_K_by_Slack's_formula_in_W/(m_K)": null}, "notes_on_the_results": {"notes": ["Sound, from the elastic constants by the DFT code's RPBE: in a polycrystal 4.21 km/s lengthwise and 1.87 in shear, from a bulk modulus of 110 GPa, a shear modulus of 29.3 GPa and a density of 8.40 g/cm³. Its acoustic impedance is 35.3 MRayl.", "The three waves' speeds in km/s are 3.81, 2.67 and 2.67 along a. Over all directions they range from 1.05 to 4.75.", "Debye temperature: 245 K, from a mean speed of 2.00 km/s, which is over the single crystal's directions and weights the slowest waves most.", "Cahill's model gives 0.69 W/(m K) at 300 K for the conductivity that its lattice would have as a glass, which is roughly the least that it could have.", "In RPBE it is a metal, whose electrons carry and scatter heat, so Slack's estimate is left out."]}, "run_times": {"this_calculation": ["RPBE relaxation in a fixed cell for the elastic constants, 2 runs (4 atoms, 17×17×17 k-mesh): 7 s (2 steps) and 14 s (3 steps) on 16 vCPUs (AMD EPYC)."]}}